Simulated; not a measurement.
{"formula": "Gd3MgO", "space_group": "Pm-3m", "property": "magnetic moments under pressure", "method": {"name": "r²SCAN, from cells of slightly less and more volume with the shape and atoms relaxed, at 0 K", "program": "dft", "known_error": "In our tests of r²SCAN on three strongly magnetic metals, the net moment's fall with pressure was within 12% of the measured one in two of them, but three times too small in YFe₂, and in 29 crystals whose d ln m/d ln V was 1 or more, another meta-GGA found no magnetic order in half, and typically differed by a factor of two in the rest."}, "notes": ["The remaining notes are on the crystal's structure and ground state.", "r²SCAN can choose the wrong magnetic order in a metal."], "caution": "The crystal's structure or ground state is in some doubt; see the notes after the results.", "structure": {"cell": {"a": 4.89}, "sites": [["Gd", "3c", 0, 0.5, 0.5], ["Mg", "1a", 0, 0, 0], ["O", "1b", 0.5, 0.5, 0.5]], "relaxed_in": "r²SCAN", "starting_structure": "a calculated one from the Alexandria database"}, "values": {"hydrostatic_bulk_modulus_GPa": 66.4}, "ground_state": {"method": "r²SCAN", "program": "dft", "energy_above_hull_meV_per_atom": 36, "magnetic_order": "antiferromagnetic"}, "notes_on_the_results": {"notes": ["With 2% less and more volume (steps of 0.02 in ln V), and the shape and atoms relaxed, in the same magnetic order, the pressure changes by +1.39 and −1.27 GPa, which is a bulk modulus of 66.4 GPa.", "The integral of the spin density's size, which is 4.59 μB per atom, changes by −0.22% when squeezed and by +0.28% when stretched, so d ln m/d ln V is 0.13.", "The remaining notes are on the crystal's structure and ground state.", "In its magnetic order, a distortion strains the crystal by up to 0.5% and shifts atoms by up to 0.03 Å, which is averaged out in the structure that is given."]}, "run_times": {"this_property": ["r²SCAN relaxation in a fixed cell, 7 runs (10 atoms, 384 k-points, spin-polarised): from 30 s (1 step) to 79 s (4 steps) on 16 vCPUs (AMD EPYC), summing to 7.1 min."]}}